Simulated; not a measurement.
{"formula": "CsBaInF6", "space_group": "Imma", "property": "orbital make-up of the electronic states", "method": {"name": "r²SCAN, with Löwdin's projections of the states", "program": "our DFT code", "known_error": "In our tests on 61 crystals, our DFT code and VASP agreed within 0.05 eV on a centre and 1 point on a share nine times in ten, but another choice of orbitals often changes a share by 10 to 60% of itself, and typically moves a centre by 0.1 eV, or by 0.3 for an early metal's d and 0.7 for a metal's p."}, "notes": ["Our DFT code projects the states on free atoms' orbitals, made orthogonal by Löwdin's method, and our own script averages over energy, so counts and shares are approximate.", "A shell's centre is the mean energy of the middle 80% of its filled states, over all its element's atoms, and its marks are the means around their 10% and 90% points. Its count includes its share of the bonds, so a formally empty shell has one too.", "What a shell has below the lowest energy that is counted, as in the 2s bands of N, O and F, is left out, so its count can be short.", "Energies are from the valence-band top, and states are counted down to −12 eV, or −17 for Cs 5p, Ba 5p and In 5s. A shell may have gaps between its marks, so its centre is a mean and needn't be a level. Weight in a distant band can pull a mark far out, and the centre too.", "The shares of the highest filled and the lowest empty state are means over any states that are degenerate with them. Those within 0.3 eV can differ, since a flatter band nearby can outweigh that state.", "The empty d shell of Ba is projected on for the shares, and not for the counts.", "The empty d shell of Cs isn't projected on, so the other atoms' shares take in part of that weight.", "The d shell of Ba is wide enough to take in part of the neighbours' states, so its weight in the filled states can be too high.", "These states are calculated without spin–orbit coupling, which would split Ba 5p, Cs 5p and In 5p.", "The remaining notes are on the crystal's structure and ground state.", "The gap of a halide in r²SCAN is typically 25 to 35% too narrow, by our tests."], "caution": "Some of these results are doubtful; see the notes after them.", "values": {"filled_shells": {"Cs 5p": {"electrons_per_atom": 6.0, "centre_eV": -4.68, "lower_mark_eV": -4.8, "upper_mark_eV": -4.1}, "Ba 5p": {"electrons_per_atom": 5.9, "centre_eV": -8.8, "lower_mark_eV": -9.0, "upper_mark_eV": -7.5}, "In 5s": {"electrons_per_atom": 0.4, "centre_eV": -4.55, "lower_mark_eV": -5.1, "upper_mark_eV": -2.8}, "In 5p": {"electrons_per_atom": 0.5, "centre_eV": -2.99, "lower_mark_eV": -5.0, "upper_mark_eV": -1.7}, "F 2p": {"electrons_per_atom": 5.7, "centre_eV": -1.55, "lower_mark_eV": -3.7, "upper_mark_eV": -0.5}}, "shares_within_0.3_eV_of_the_valence_band_top_percent": {"F 2p": 92, "Ba 5d": 1, "the rest": 7}, "shares_within_0.3_eV_of_the_conduction_band_bottom_percent": {"In 5s": 34, "F 2p": 13, "Ba 5d": 2, "In 5p": 1, "the rest": 50}, "shares_of_the_highest_filled_state_percent": {"F 2p": 92, "the rest": 8}, "shares_of_the_lowest_empty_state_percent": {"In 5s": 31, "F 2p": 11, "Ba 5d": 2, "the rest": 56}}, "structure": {"cell": {"a": 8.012, "b": 8.491, "c": 10.875}, "sites": [["Cs", "4e", 0, 0.25, 0.5959], ["Ba", "4a", 0, 0, 0], ["In", "4c", 0.25, 0.25, 0.25], ["F", "4e", 0, 0.25, 0.1803], ["F", "4e", 0, 0.25, 0.8748], ["F", "16j", 0.2142, 0.0802, 0.3815]], "relaxed_in": "r²SCAN", "starting_structure": "a calculated one from the Alexandria database"}, "ground_state": {"method": "r²SCAN", "program": "our DFT code", "energy_above_hull_meV_per_atom": 55, "magnetic_order": "none"}, "notes_on_the_results": {"notes": ["The highest energy at which Cs 5p holds most of the states is −4.50 eV, with no empty range between that and the next filled states. The highest energy at which Ba 5p holds most of the states is −8.50 eV, and the next band begins 3.25 eV above that.", "The rest of the states lies in shells that aren't named, such as most elements' outer s, or in no orbital, as between the atoms. At the conduction-band bottom it is so large that the named shells are a poor description. Most metals' empty p shells aren't projected on, so their neighbours' counts and shares take in part of that weight."]}, "run_times": {"this_property": ["Our DFT code, r²SCAN single point with density of states, 2 runs (18 atoms, 5×5×5 k-mesh, 10×10×10 k-mesh for the density of states): 77 to 81 s each on 16 vCPUs (Intel Xeon).", "Of these, the runs added for the analysis of the shells (methods run: r²SCAN) used 22 vCPU-minutes.", "Of these, the runs added for the analysis of the band edges (methods run: r²SCAN) used 21 vCPU-minutes.", "A calculation may also rest on runs that weren't added for it."]}}